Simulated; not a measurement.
{"formula": "Y2Cu2SnGe", "space_group": "P3m1", "property": "plasma frequency and Fermi velocity", "method": {"name": "r²SCAN", "program": "The DFT code and BoltzTraP2 26.3.1", "known_error": "In our tests on 28 metals, its plasma frequencies missed the measured ones by 13% in the median and were mostly too high, most of all in the magnets Fe and FeSn, at 1.7 and 2.6 times the measured."}, "notes": ["BoltzTraP2 interpolated the bands from 523 irreducible k-points. The sums over the Fermi surface are at 300 K, without spin–orbit coupling. The plasma frequency is Drude's, unscreened. All electrons are taken to have one mean free path λ, which isn't calculated. Correlations that make electrons heavier are left out."], "values": {"plasma_frequency_eV": 1.89, "rms_fermi_velocity_1e5_m_per_s": 4.78, "resistivity_times_mean_free_path_1e-16_ohm_m2": 74.4, "lowest_plasma_frequency_eV": 1.18, "highest_plasma_frequency_eV": 2.16, "resistivity_times_mean_free_path_along_best_axis_1e-16_ohm_m2": 59.3, "resistivity_times_mean_free_path_along_worst_axis_1e-16_ohm_m2": 152}, "structure": {"cell": {"a": 4.383, "c": 7.27}, "sites": [["Y", "1a", 0, 0, 0], ["Y", "1a", 0, 0, 0.4823], ["Cu", "1b", "1/3", "2/3", 0.1949], ["Cu", "1c", "2/3", "1/3", 0.6734], ["Sn", "1b", "1/3", "2/3", 0.762], ["Ge", "1c", "2/3", "1/3", 0.268]], "relaxed_in": "r²SCAN", "starting_structure": "a calculated one from the Open Quantum Materials Database"}, "ground_state": {"method": "r²SCAN", "program": "dft", "energy_above_hull_meV_per_atom": 34, "magnetic_order": "none"}, "notes_on_the_results": {"notes": ["The plasma frequency is 2.16 eV in the ab plane and 1.18 along c, with a root mean square of 1.89. On their own k-mesh, these sums have 0.12 states per eV and atom at the Fermi level.", "The resistivity times λ is 59.3 × 10⁻¹⁶ Ω m² in the ab plane and 152 along c, with a harmonic mean of 74.4."]}, "run_times": {"this_property": ["r²SCAN single point with band energies, 2 runs (6 atoms, 450 k-points): 20 s (bands at 82 k-points) and 30 s (bands at 211 k-points) on 4 vCPUs (AMD EPYC).", "r²SCAN single point with band energies, 3 runs (6 atoms, 450 k-points): from 14 s (bands at 320 k-points) to 20 s (bands at 523 k-points) on 16 vCPUs (AMD EPYC), summing to 50 s.", "BoltzTraP2, band interpolation and Boltzmann transport, 3 runs (6 atoms, 4 bands): from 3 s (211 irreducible k-points) to 5 s (523 irreducible k-points) on 4 vCPUs (AMD EPYC), summing to 12 s.", "Together these used 17 vCPU-minutes."]}}